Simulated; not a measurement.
{"property": "hyperfine couplings of a paramagnetic defect, as ESR and ENDOR would see them", "host": "diamond", "formula": "C", "defect": "a vacancy of C next to an interstitial H", "symbol": "v_C–H_i", "charge": 0, "spin_S": "3/2", "method": "Every coupling is calculated by DFT, and not measured, in the plane-wave PAW program VASP 6.6.1 (a patched build), with the tensors as in Szász, Hornos, Marsman and Gali (Phys. Rev. B 88, 075202). Each is under its method's name: the screened hybrid HSE06; DD-PBE0, an unscreened hybrid with a share of 1/ε∞ = 0.173 of exact exchange (with ε∞ from r²SCAN in our DFT code); the meta-GGA r²SCAN; or the GGA PBEsol. With less exact exchange a trapped carrier tends to spread further. The cell has 216 sites, on r²SCAN's lattice from our DFT code, with the Γ point alone, a cutoff of 400 eV and the PAW files C and H. The starting structure and the spin came from an earlier search over sites, shapes and spins, in r²SCAN and HSE06 in our DFT code. HSE06 relaxed it at that spin, aiming at forces under 0.05 eV/Å. Each method was then made self-consistent at that one structure and spin, from HSE06's orbitals. The contact term includes VASP's perturbative term for the core's polarisation at C, which VASP finds with a GGA's potential in every method. The calculation is scalar-relativistic, with no spin–orbit coupling, and so has no g shift and no orbital term. It has no vibrations either. Nuclear spins, moments and abundances are from EasySpin's table, after Stone (IAEA INDC(NDS)-0658 and 0650).", "lab_check": "For nuclei other than transition-metal guests' own, the method passed its check against 73 measured couplings of 45 centres: HSE06's median error in a coupling's size was 7%, with 65 within 30%. DD-PBE0's was 7%, r²SCAN's 10% and PBEsol's 19%. HSE06's median error in 16 measured quadrupole couplings' sizes was 8%, and 58 of 71 centres had the point group of their source's model. Signs weren't checked, and many of the measured values were read from abstracts or from others' tables. Another 8 measured centres have no finished calculation.", "known_error": "In tests in HSE06 on a few centres, the largest coupling of the atom with the most spin changed by up to 7% in a cell twice as large (5 centres, in SiC, AlN, Si₃N₄ and HfO₂), by up to 3% with a higher cutoff and finer grids (9 centres), and by under 1% when relaxed further (10). In the first two of those tests, weaker couplings changed by up to 11% and 6%. All of those were at the Γ point. For five more centres in smaller cells of InGaZnO₄, In₂O₃ and ZnO, three of them at a mean-value point, the higher cutoff and finer grids changed none by over 4%. In narrower gaps the spin reaches further, and the errors are larger: for Se⁺ in Si, in PBEsol, 512 sites on a mesh changed the nearest Si's coupling by about 20%, and a weaker one by over a factor of two. Each PAW file was tested on a few small radicals or free ions, against all-electron X2C in PySCF in the same functional, with the coupling's operator by our own code. Each isotope below has VASP's error in a for the worst test with s-like spin, and for the worst with pure p or d spin, whose a comes from polarisation alone, where there was such a test. Those errors are percentages of the all-electron HSE06 value, and a positive one lies on the side away from zero. With p or d spin, much of r²SCAN's and PBEsol's difference from HSE06 in a is this error in the core's treatment, so b and the atoms' spins compare the functionals more fairly. The field gradients weren't tested in that way. Quadrupole couplings of B, Zn, Ga, Ge and In may be somewhat off. Searching 61 defects again, with three times the random moves, found a lower state at 7 of their 183 stable charges (4%).", "definitions": "Couplings are for H = S·A·I, with the state's whole spin S, and include the sign of the isotope's magnetic moment. The isotropic part a is the contact term. The axial part b is half of the dipolar principal value of largest size, so an axial tensor has a + 2b along its axis and a − b across it. At g = 2, 28.0 MHz splits a line by 1 mT. Vzz is the electric field gradient's principal value of largest size, and η is |Vxx − Vyy|/|Vzz|. In the methods other than HSE06, b and Vzz are from the principal values whose axes lie nearest to HSE06's. An atom's spin is the net spin, in electrons, of all the space that is nearer to it than to any other atom, so a vacancy's is shared among its neighbours. The parts by angular momentum are those within its PAW sphere, which misses much of a diffuse orbital and can take in some of a neighbour's. Places are in Å from the defect's middle. They and the axes are in the Cartesian frame of the primitive cell below. A small v is a vacancy.", "notes": ["The search's lowest state has opposed spins, whose couplings one determinant can't give, so the state with those spins parallel is given by our choice.", "Another state, with Sz = 1/2, was relaxed too, and in HSE06 lies 0.30 eV below this one, so this isn't HSE06's ground state. That one has opposed spins, and so is a mixture of spin states, whose own energies usually lie further apart."], "structure_in_HSE06": {"in_words": "One H lies between the sites, with 1 C at 1.12 Å. A 4-fold site of C is empty, 0.51 Å from the H.", "atoms_as_element_x_y_z_spin": ["H 0.15 -0.15 0.15 0.19", "C 0.79 -0.79 0.79 0.11", "C -1.14 -0.85 -1.14 0.65", "C 0.85 1.14 -1.14 0.65", "C -1.14 1.14 0.85 0.65", "C 1.64 -1.64 -0.14 0.01", "C -0.14 -1.64 1.64 0.01", "C 1.64 0.14 1.64 0.01"]}, "spin_on_all_atoms_by_element": {"HSE06": {"C": 2.81, "H": 0.19}, "DD-PBE0": {"C": 2.81, "H": 0.19}, "r²SCAN": {"C": 2.82, "H": 0.18}, "PBEsol": {"C": 2.81, "H": 0.19}}, "isotopes": {"¹H": {"I": "1/2", "γ/2π_MHz/T": 42.577, "natural_abundance_percent": 99.9885, "tests_on_radicals": {"with s-like spin": {"all_electron_a_in_HSE06_MHz": 1440, "VASP's_error_percent": {"HSE06": 0, "r²SCAN": 1, "PBEsol": 0}}}}, "¹³C": {"I": "1/2", "γ/2π_MHz/T": 10.708, "natural_abundance_percent": 1.07, "tests_on_radicals": {"with s-like spin": {"all_electron_a_in_HSE06_MHz": 288, "VASP's_error_percent": {"HSE06": 1, "r²SCAN": 9, "PBEsol": 5}}, "with pure p spin": {"all_electron_a_in_HSE06_MHz": 83.2, "VASP's_error_percent": {"HSE06": 5, "r²SCAN": 40, "PBEsol": 19}}, "VASP's_error_in_b_in_HSE06_percent": 3}}}, "about_the_shells": "No symmetry was imposed on the runs. The approximate point group has those of the crystal's operations that keep the nearby atoms within 0.07 Å (0.2 Å in a flexible network, if its bonds match), and the main spins and their couplings within 15%, in HSE06 or on a mesh if one was run. Spins and tensors are averaged over it, since the supercell and its k-point often have less symmetry than the defect. Where they split like nuclei by more than that, the group found is too low. A shell is the nuclei of one element that lie about as far from the defect's middle and whose principal values match within about 5% of the largest, by symmetry or by chance. Its values are their mean, and its place, neighbours and axis are those of one of them. Only the defect's own atoms, those with the most spin and the most strongly coupled are given, and none that lies nearly as close to the defect's image in the next cell. The values are for one frozen structure, whose spin can be gathered on fewer atoms than ESR finds. A real centre that hops or tunnels between like distortions shows their average, and one on another of the host's sites may differ.", "approximate_point_group": "C3v", "shells": [{"nucleus": "¹H", "count": 1, "role": "the defect's own", "place_Å": "0.15 -0.15 0.15", "from_the_nearest_atom_with_the_most_spin_Å": 1.95, "neighbours": "1 C at 1.12 Å", "spin_on_each_atom": {"HSE06": 0.19, "DD-PBE0": 0.19, "r²SCAN": 0.177, "PBEsol": 0.189}, "spin_in_its_sphere_in_HSE06": {"s": 0.001, "p": 0.02}, "isotropic_a_MHz": {"HSE06": 0.81, "DD-PBE0": 3.44, "r²SCAN": 1.54, "PBEsol": 14.3}, "axial_b_MHz": {"HSE06": 7.12, "DD-PBE0": 6.96, "r²SCAN": 7.12, "PBEsol": 6.28}, "principal_values_in_HSE06_MHz": [15.0, -6.31, -6.31], "axis_of_b_in_HSE06": "0.58 -0.58 0.58"}, {"nucleus": "¹³C", "count": 3, "role": "the one with the most spin in HSE06", "place_Å": "-1.14 -0.85 -1.14", "neighbours": "3 C at 1.49 Å", "spin_on_each_atom": {"HSE06": 0.654, "DD-PBE0": 0.641, "r²SCAN": 0.652, "PBEsol": 0.584}, "spin_in_its_sphere_in_HSE06": {"s": 0.04, "p": 0.404}, "isotropic_a_MHz": {"HSE06": 64.1, "DD-PBE0": 60.5, "r²SCAN": 79.3, "PBEsol": 49.7}, "core's_part_of_a_in_HSE06_MHz": -28.4, "axial_b_MHz": {"HSE06": 24.7, "DD-PBE0": 24.4, "r²SCAN": 25.4, "PBEsol": 22.1}, "principal_values_in_HSE06_MHz": [114, 39.5, 39.4], "axis_of_b_in_HSE06": "0.58 0.57 0.58"}, {"nucleus": "¹³C", "count": 1, "place_Å": "0.79 -0.79 0.79", "from_the_nearest_atom_with_the_most_spin_Å": 2.73, "neighbours": "1 H at 1.12 Å and 3 C at 1.52 Å", "spin_on_each_atom": {"HSE06": 0.113, "DD-PBE0": 0.112, "r²SCAN": 0.115, "PBEsol": 0.107}, "spin_in_its_sphere_in_HSE06": {"s": 0.015, "p": 0.099}, "isotropic_a_MHz": {"HSE06": 30.5, "DD-PBE0": 29.1, "r²SCAN": 32.4, "PBEsol": 24.4}, "core's_part_of_a_in_HSE06_MHz": -6.53, "axial_b_MHz": {"HSE06": 6.54, "DD-PBE0": 6.49, "r²SCAN": 6.72, "PBEsol": 6.15}, "principal_values_in_HSE06_MHz": [43.6, 24.0, 24.0], "axis_of_b_in_HSE06": "0.58 -0.58 0.58"}, {"nucleus": "¹³C", "count": 9, "place_Å": "-1.04 -2.54 -2.83", "from_the_nearest_atom_with_the_most_spin_Å": 2.39, "neighbours": "4 C at 1.53 to 1.55 Å", "spin_on_each_atom": {"HSE06": 0.043, "DD-PBE0": 0.043, "r²SCAN": 0.044, "PBEsol": 0.043}, "spin_in_its_sphere_in_HSE06": {"s": 0.006, "p": 0.027}, "isotropic_a_MHz": {"HSE06": 12.0, "DD-PBE0": 11.7, "r²SCAN": 13.3, "PBEsol": 10.8}, "core's_part_of_a_in_HSE06_MHz": -1.74, "axial_b_MHz": {"HSE06": 1.91, "DD-PBE0": 1.92, "r²SCAN": 1.99, "PBEsol": 1.89}, "principal_values_in_HSE06_MHz": [15.8, 10.1, 10.0], "axis_of_b_in_HSE06": "0.51 0.61 0.61"}, {"nucleus": "¹³C", "count": 3, "place_Å": "-1.93 0.15 -1.93", "from_the_nearest_atom_with_the_most_spin_Å": 1.49, "neighbours": "4 C at 1.49 to 1.55 Å", "spin_on_each_atom": {"HSE06": 0.005, "DD-PBE0": 0.007, "r²SCAN": 0.002, "PBEsol": 0.015}, "spin_in_its_sphere_in_HSE06": {"s": -0.003, "p": -0.008}, "isotropic_a_MHz": {"HSE06": -7.4, "DD-PBE0": -6.85, "r²SCAN": -7.28, "PBEsol": -5.6}, "core's_part_of_a_in_HSE06_MHz": 0.4, "axial_b_MHz": {"HSE06": 1.0, "DD-PBE0": 1.02, "r²SCAN": 1.04, "PBEsol": 1.05}, "principal_values_in_HSE06_MHz": [-8.67, -8.12, -5.4], "axis_of_b_in_HSE06": "0.68 -0.25 0.68"}, {"nucleus": "¹³C", "count": 6, "place_Å": "-0.15 -1.64 -1.93", "from_the_nearest_atom_with_the_most_spin_Å": 1.49, "neighbours": "4 C at 1.49 to 1.55 Å", "spin_on_each_atom": {"HSE06": 0.001, "DD-PBE0": 0.003, "r²SCAN": -0.002, "PBEsol": 0.011}, "spin_in_its_sphere_in_HSE06": {"s": -0.003, "p": -0.011}, "isotropic_a_MHz": {"HSE06": -7.15, "DD-PBE0": -6.57, "r²SCAN": -7.09, "PBEsol": -5.18}, "core's_part_of_a_in_HSE06_MHz": 0.62, "axial_b_MHz": {"HSE06": 0.8, "DD-PBE0": 0.81, "r²SCAN": 0.81, "PBEsol": 0.82}, "principal_values_in_HSE06_MHz": [-8.2, -7.7, -5.56], "axis_of_b_in_HSE06": "-0.25 0.71 0.66"}, {"nucleus": "¹³C", "count": 3, "place_Å": "0.74 -0.74 -2.82", "from_the_nearest_atom_with_the_most_spin_Å": 2.52, "neighbours": "4 C at 1.54 Å", "spin_on_each_atom": {"HSE06": 0.014, "DD-PBE0": 0.014, "r²SCAN": 0.015, "PBEsol": 0.013}, "spin_in_its_sphere_in_HSE06": {"s": 0.002, "p": 0.009}, "isotropic_a_MHz": {"HSE06": 4.13, "DD-PBE0": 3.96, "r²SCAN": 4.5, "PBEsol": 3.31}, "core's_part_of_a_in_HSE06_MHz": -0.59, "axial_b_MHz": {"HSE06": -0.43, "DD-PBE0": -0.43, "r²SCAN": -0.43, "PBEsol": -0.41}, "principal_values_in_HSE06_MHz": [4.85, 4.28, 3.26], "axis_of_b_in_HSE06": "0.66 -0.66 0.36"}, {"nucleus": "¹³C", "count": 3, "place_Å": "-2.81 1.03 -1.03", "from_the_nearest_atom_with_the_most_spin_Å": 2.52, "neighbours": "4 C at 1.54 Å", "spin_on_each_atom": {"HSE06": 0.014, "DD-PBE0": 0.014, "r²SCAN": 0.015, "PBEsol": 0.014}, "spin_in_its_sphere_in_HSE06": {"s": 0.002, "p": 0.009}, "isotropic_a_MHz": {"HSE06": 3.95, "DD-PBE0": 3.8, "r²SCAN": 4.41, "PBEsol": 3.26}, "core's_part_of_a_in_HSE06_MHz": -0.6, "axial_b_MHz": {"HSE06": -0.41, "DD-PBE0": -0.4, "r²SCAN": -0.39, "PBEsol": -0.35}, "principal_values_in_HSE06_MHz": [4.66, 4.06, 3.14], "axis_of_b_in_HSE06": "-0.29 -0.68 0.68"}], "zero_field_splitting": {"about": "It's for H = D(Sz² − S(S+1)/3) + E(Sx² − Sy²), and has only the electrons' magnetic dipole interaction, in one spin-polarised determinant. That leaves out spin–orbit coupling, which matters beside heavier atoms, or where two spins share one atom or a diatomic. It isn't corrected for spin contamination, which can change it by tens of per cent. A D or an E under about 150 MHz can be wholly the supercell's, and where E is near D/3, D's sign means little. Unless symmetry makes it zero, a small E beside a large D is rough, and is given only as a bound. It missed its check against 8 measured centres in diamond, SiC and h-BN: HSE06's median error in D's size was 42%, with 6 too large, and PBEsol's was 23%.", "D_MHz": {"HSE06": 2001, "DD-PBE0": 1887, "r²SCAN": 1974, "PBEsol": 1481}, "size_of_E_MHz": {"HSE06": 0, "DD-PBE0": 0, "r²SCAN": 0, "PBEsol": 0}, "axis_in_HSE06": "0.58 -0.58 0.58"}, "agreement_between_methods": {"about": "Each is against HSE06. The overlap is 1 − Σ|s − s′|/Σ(|s| + |s′|) over all atoms, and is 1 where their spins are the same. The counts and the mean are over the shells above that have a principal value of 5 MHz or more in HSE06, and the mean is of the changes' sizes, in the principal value whose axis lies nearest to that of HSE06's largest.", "DD-PBE0": {"overlap_of_the_atoms'_spins": 0.99, "shells_with_the_same_sign_of_a": "6 of 6", "same_strongest_shell": true, "mean_change_in_the_largest_principal_value_percent": 6}, "r²SCAN": {"overlap_of_the_atoms'_spins": 0.98, "shells_with_the_same_sign_of_a": "6 of 6", "same_strongest_shell": true, "mean_change_in_the_largest_principal_value_percent": 6}, "PBEsol": {"overlap_of_the_atoms'_spins": 0.93, "shells_with_the_same_sign_of_a": "6 of 6", "same_strongest_shell": true, "mean_change_in_the_largest_principal_value_percent": 27}}, "host_crystal": {"space_group": "Fd-3m", "primitive_cell_Å": ["0.0000 1.7799 -1.7799", "-1.7799 -1.7799 0.0000", "0.0000 1.7799 1.7799"], "supercell_matrix": [[-3, 0, 3], [-3, 0, -3], [-3, -6, -3]], "nearest_image_Å": 10.7}, "run_times": ["a rough start in PBEsol or PBEsol+U, an HSE06 relaxation, and the couplings in HSE06 and then in the three other methods, in VASP (216 atoms): 1,883 s on 16 vCPUs (Intel Xeon).", "a rough start in PBEsol or PBEsol+U and an HSE06 relaxation of the other state, in VASP (216 atoms): 982 s on 16 vCPUs (AMD EPYC)."]}